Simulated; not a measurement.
{"reaction": "Rh(acac)(C2H4)2 + NH3 → Rh(NH2)(C2H4)2 + Hacac", "what": "Exchange of acac in (acetylacetonato)bis(ethylene)rhodium with NH3, in the gas", "ligands": {"acac": "acetylacetonato", "C2H4": "ethylene", "NH2": "amido"}, "about": "Each species is calculated as one uncharged molecule in vacuum, in its lowest form found, whatever its form in a real solid, liquid or vapour. Molecules are chosen to fill series, and some have never been made.", "series": ["Exchange of acac in M(acac)(C2H4)2 with NH3, in the gas", "Exchange of X in Rh(C2H4)2X with NH3, in the gas"], "method": {"program": "The DFT code, in Gaussian basis sets, with all electrons and scalar relativity (X2C).", "structures": "Shapes, conformers and spins were searched with the learned potential OrbMol-v2. The lowest few of each spin were then relaxed in PBE0-D3(BJ), which also gave the harmonic vibrations. That used x2c-TZVPPall on C and H, and the energies' basis on other atoms.", "energies": "Single points on those structures, each with a search for lower electronic states, in x2c-TZVPPall (quadruple zeta from K on) with added diffuse functions, and with no counterpoise correction. Open shells are unrestricted, and so is a singlet where that lowers it. Each species has the spin that is lowest in ωB97M-V, which is the main method. ωB97M(2) is a double hybrid. Its second-order term can fail badly for a partly filled d shell, above all in the first row.", "CCSD(T)": "On restricted Hartree–Fock orbitals, in x2c-TZVPPall, plus MP2's change on going to x2c-QZVPPall with added diffuse functions. Hf to Hg instead have cc-pwCVTZ-PP and cc-pwCVQZ-PP, with core potentials. The valence is correlated, with any shells just under it, and the rest is frozen. It isn't extrapolated to a complete basis.", "thermal_terms": "An ideal gas at 1 bar, of rigid rotors with PBE0-D3(BJ)'s unscaled harmonic vibrations. The entropy of modes under about 100 cm⁻¹ is damped by Grimme's formula. Only one conformer counts, so entropies and free energies of floppy molecules are rough. All the methods share these terms, and the spin–orbit shift.", "charges_and_bond_orders": "Intrinsic charges and spin populations come from the DFT code's own form of intrinsic atomic orbitals, and bond orders are Wiberg–Mayer indices in similar orbitals.", "spin_orbit_coupling": "Its shift is that of self-consistent two-component PBE0, in a triple-zeta basis with spin–orbit core potentials on heavy atoms. A light degenerate radical has its first-order lowering instead, and a free F, Cl or Br atom has its hydride's shift plus that lowering (an atom's from the DFT code's built-in PBE atom)."}, "check_against_measurements": "This reaction counts as unchecked, as the check had too few cases like it. On 30 measured exchange enthalpies (nearly all the mean, per ligand, of replacing all of a centre's halides, methyls or hydrides with HF or water), ωB97M-V is off by a mean of 5 kJ/mol (11%), and passes the marks that were set beforehand.", "check_of_the_search": "Of 139 random reactions that were searched again, with 2.5 times the effort and other random starts, 0 of 263 species and 2 of 32 saddles came out over 4 kJ/mol lower. The largest fall in a barrier was 41 kJ/mol (13%). The reaction enthalpies moved by a mean of 0.1 kJ/mol (0.04%). That leaves out 1 whose repeat hadn't ended.", "products_less_reactants": {"enthalpy_at_298_K_kJ_per_mol": {"ωB97M-V": 172.6, "PBE0-D3(BJ)": 158.1, "r²SCAN-D4": 164.7, "ωB97M(2)": 180.8, "CCSD(T)": 174.2}, "agreement": "The 5 values agree on its sign. They span 23 kJ/mol, or 13% of ωB97M-V's.", "its_parts_kJ_per_mol": {"ωB97M-V electronic energy": 177.4, "spin–orbit shift": -0.1, "PBE0-D3(BJ) zero-point energy": -1.1, "heating to 298 K": -3.5}, "PBE0-D3(BJ)_entropy_at_298_K_J_per_mol_K": 62, "ωB97M-V_Gibbs_energy_at_1_bar_kJ_per_mol": {"298 K": 154, "500 K": 140, "700 K": 126}, "D3(BJ)_dispersion's_part_of_PBE0's_value_kJ_per_mol": 8.9}, "barrier": {"path": "One step, in the reactant's spin, in which one molecule of the co-reactant binds to the centre, and passes a hydrogen to the leaving ligand's donor atom. No other mechanism was searched, and one may be faster. Any complex of the two reactants isn't calculated here. Where a Lewis acid meets a base such as NH3 or H2O, the barrier from their complex can be higher by 100 kJ/mol or more.", "no_result": "In 32 tries the learned potential OrbMol-v2 found no saddle point that joins these reactants and products. That doesn't show that there is none."}, "species": [{"species": "Rh(acac)(C2H4)2", "name": "(acetylacetonato)bis(ethylene)rhodium", "formula": "C9H15O2Rh", "spin": "singlet", "spins_tried": ["singlet", "triplet"], "starts_relaxed": {"by the learned potential": 38, "by DFT, until clearly higher": 4}, "in_PBE0-D3(BJ)": {"bonds_to_the_centre": [{"ligand": "acac", "count": 1, "binds": "by 2 of its 2 possible donor atoms", "distances_Å": {"Rh–O": [2.037, 2.037]}, "sum_of_those_bonds'_orders": 0.69, "ligand's_intrinsic_charge_e": -0.51}, {"ligand": "C2H4", "count": 2, "binds": "by 2 of its 2 possible donor atoms", "distances_Å": {"Rh–C": [2.101, 2.102]}, "sum_of_those_bonds'_orders": 1.1, "ligand's_intrinsic_charge_e": -0.1}], "angles_degrees": {"C2H4–Rh–C2H4": [97], "C2H4–Rh–O": [86, 177], "O–Rh–O": [91]}, "centre's_charge_e": {"intrinsic": 0.7, "Bader": 0.72}, "dipole_moment_D": 1.6, "highest_filled_level_eV": -5.96, "orbital_gap_eV": 4.79, "zero_point_energy_kJ_per_mol": 585.3, "entropy_at_298_K_J_per_mol_K": 488, "strongest_harmonic_infrared_bands_[cm⁻¹,km/mol]": [[1446, 144], [1472, 95], [1501, 61], [1576, 354], [1644, 548]], "atoms_Å": "Rh 0.000 0.000 0.000; C 1.561 2.600 3.061; C 1.488 1.458 2.091; O 0.424 1.411 1.406; C 2.561 0.566 2.016; C 2.656 -0.541 1.169; C 3.891 -1.391 1.221; O 1.786 -0.921 0.331; H 0.701 2.555 3.732; H 1.489 3.540 2.510; H 2.478 2.594 3.646; H 3.397 0.750 2.675; H 4.365 -1.393 0.238; H 4.606 -1.044 1.965; H 3.608 -2.421 1.443; C -1.421 1.360 -0.740; C -2.009 0.566 0.238; H -1.052 2.349 -0.489; H -1.645 1.203 -1.788; H -2.701 -0.224 -0.031; H -2.100 0.932 1.255; C -0.025 -1.017 -1.838; C -0.619 -1.813 -0.864; H -0.628 -0.513 -2.584; H 1.013 -1.174 -2.111; H -0.045 -2.593 -0.375; H -1.694 -1.943 -0.835"}}, {"species": "NH3", "name": "ammonia", "formula": "H3N", "smiles": "N", "spin": "singlet"}, {"species": "Rh(NH2)(C2H4)2", "name": "amidobis(ethylene)rhodium", "formula": "C4H10NRh", "spin": "singlet", "spins_tried": ["singlet", "triplet"], "starts_relaxed": {"by the learned potential": 38, "by DFT, until clearly higher": 5}, "in_PBE0-D3(BJ)": {"bonds_to_the_centre": [{"ligand": "NH2", "count": 1, "distances_Å": {"Rh–N": 1.923}, "bond_order": 0.76, "relaxed_force_constant_N_per_m": 293, "ligand's_intrinsic_charge_e": -0.38}, {"ligand": "C2H4", "count": 1, "binds": "by 2 of its 2 possible donor atoms", "distances_Å": {"Rh–C": [2.116, 2.14]}, "sum_of_those_bonds'_orders": 0.97, "ligand's_intrinsic_charge_e": -0.24}, {"ligand": "C2H4", "count": 1, "binds": "by 2 of its 2 possible donor atoms", "distances_Å": {"Rh–C": [2.044, 2.077]}, "sum_of_those_bonds'_orders": 1.29, "ligand's_intrinsic_charge_e": -0.05}], "angles_degrees": {"C2H4–Rh–C2H4": [99], "C2H4–Rh–N": [93, 166]}, "centre's_charge_e": {"intrinsic": 0.68, "Bader": 0.6}, "dipole_moment_D": 0.91, "highest_filled_level_eV": -6.09, "orbital_gap_eV": 4.56, "zero_point_energy_kJ_per_mol": 351.9, "entropy_at_298_K_J_per_mol_K": 375, "strongest_harmonic_infrared_bands_[cm⁻¹,km/mol]": [[328, 23], [460, 19], [610, 88], [634, 72], [1270, 48]], "atoms_Å": "Rh 0.000 0.000 0.000; N 1.455 -0.433 1.181; H 1.352 -1.051 1.979; H 2.345 -0.659 0.747; C -1.355 1.445 -0.744; C -1.373 0.352 -1.604; H -2.162 1.617 -0.040; H -0.769 2.328 -0.991; H -0.813 0.371 -2.535; H -2.211 -0.336 -1.596; C -0.737 -1.942 0.017; C -1.335 -1.158 1.028; H -1.283 -2.200 -0.882; H 0.054 -2.634 0.282; H -1.025 -1.275 2.062; H -2.351 -0.793 0.907"}}, {"species": "Hacac", "name": "acetylacetone (enol)", "formula": "C5H8O2", "smiles": "CC(=O)/C=C(/C)O", "spin": "singlet"}], "run_times": ["search over shapes, conformers and spins, with the learned potential OrbMol-v2, 4 runs (4 to 27 atoms): 11 to 225 s each on 4 vCPUs (AMD EPYC).", "PBE0-D3(BJ) relaxations and vibrations, in the DFT code (27 atoms): 443 s on 16 vCPUs (AMD EPYC).", "single points in four functionals, with PBE0's charges and bond orders, in the DFT code (27 atoms): 450 s on 16 vCPUs (AMD EPYC).", "PBE0-D3(BJ) relaxations and vibrations, in the DFT code, 2 runs (4 to 15 atoms): 7 to 47 s each on 4 vCPUs (AMD EPYC).", "single points in four functionals, with PBE0's charges and bond orders, in the DFT code, 2 runs (4 to 15 atoms): 15 to 66 s each on 4 vCPUs (AMD EPYC).", "PBE0-D3(BJ) relaxations and vibrations, in the DFT code (16 atoms): 394 s on 8 vCPUs (AMD EPYC).", "single points in four functionals, with PBE0's charges and bond orders, in the DFT code (16 atoms): 221 s on 8 vCPUs (AMD EPYC).", "PBE0 single points without and with spin–orbit coupling, in the DFT code (27 atoms): 37 s on 8 vCPUs (AMD EPYC).", "CCSD(T) in a triple-zeta basis, and MP2 in a quadruple-zeta one, in the DFT code (27 atoms): 69 s on one H200.", "PBE0 single points without and with spin–orbit coupling, in the DFT code, 3 runs (4 to 16 atoms): 3 to 18 s each on 4 vCPUs (AMD EPYC).", "CCSD(T) in a triple-zeta basis, and MP2 in a quadruple-zeta one, in the DFT code (4 atoms): 3 s on 4 vCPUs (AMD EPYC).", "CCSD(T) in a triple-zeta basis, and MP2 in a quadruple-zeta one, in the DFT code, 2 runs (15 to 16 atoms): 54 to 248 s each on 16 vCPUs (AMD EPYC).", "search for the saddle point, with the learned potential OrbMol-v2 (31 atoms): 1,246 s on 4 vCPUs (AMD EPYC)."]}